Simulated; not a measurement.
{"formula": "Zr2MnIr4Si3", "space_group": "P-4m2", "property": "electric field gradients and quadrupole couplings", "method": {"name": "r²SCAN", "program": "dft", "known_error": "These runs use the DFT code's usual PAW data, as the ground state did."}, "notes": ["The gradients are for atoms at rest. Vzz is the tensor's principal value of largest size. A coupling is the size of eQVzz/h, for the isotope's tabulated quadrupole moment Q (Stone, IAEA, INDC(NDS)-0833, 2021). A site's number counts its element's sites in the structure's order.", "Spin–orbit coupling is left out, which can move the gradients at and beside Ir. In our tests it moved some heavy elements' by next to nothing, and Bi's in Bi₂Se₃ by over half.", "The gradients are those of the magnetic state, whose order, uneven filling of the orbitals or slight distortion can give a site a gradient or an asymmetry that the structure's symmetry forbids. Where it makes a site's atoms differ, the largest is given. An NQR line leaves out the hyperfine field of that order, which would split it.", "The remaining notes are on the crystal's structure and ground state.", "r²SCAN can give a metal moments that are too large, or that the real one lacks, and can choose the wrong order."], "caution": "Some of these results are doubtful; see the notes after them.", "structure": {"cell": {"a": 4.006, "c": 9.878}, "sites": [["Zr", "2g", 0, 0.5, 0.2514], ["Mn", "1a", 0, 0, 0], ["Ir", "1c", 0.5, 0.5, 0.5], ["Ir", "1d", 0, 0, 0.5], ["Ir", "2g", 0, 0.5, 0.8636], ["Si", "1b", 0.5, 0.5, 0], ["Si", "2g", 0, 0.5, 0.6327]], "relaxed_in": "r²SCAN", "starting_structure": "a calculated one from the Alexandria database"}, "values": {"sites": {"Zr": {"Vzz_1e21_V_per_m2": 4.69, "asymmetry": 0.82, "isotope": "91Zr", "quadrupole_coupling_size_MHz": 20.0, "highest_NQR_line_MHz": 5.44}, "Mn": {"Vzz_1e21_V_per_m2": 0.13, "asymmetry": 0.0, "isotope": "55Mn", "quadrupole_coupling_size_MHz": 1.05, "highest_NQR_line_MHz": 0.315}, "Ir1": {"Vzz_1e21_V_per_m2": 10.2, "asymmetry": 0.0, "Vzz_axis": "along c", "isotope": "191Ir", "quadrupole_coupling_size_MHz": 201, "highest_NQR_line_MHz": 101}, "Ir2": {"Vzz_1e21_V_per_m2": 11.5, "asymmetry": 0.0, "Vzz_axis": "along c", "isotope": "191Ir", "quadrupole_coupling_size_MHz": 228, "highest_NQR_line_MHz": 114}, "Ir3": {"Vzz_1e21_V_per_m2": -11.1, "asymmetry": 0.95, "Vzz_axis": "at right angles to c", "isotope": "191Ir", "quadrupole_coupling_size_MHz": 219, "highest_NQR_line_MHz": 125}, "Si1": {"Vzz_1e21_V_per_m2": 1.06, "asymmetry": 0.0}, "Si2": {"Vzz_1e21_V_per_m2": -2.95, "asymmetry": 0.06}}}, "ground_state": {"method": "r²SCAN", "program": "dft", "energy_above_hull_meV_per_atom": 78, "magnetic_order": "antiferromagnetic"}, "notes_on_the_results": {"notes": ["By Löwdin's projections in the DFT code, Ir1's d orbitals hold 8.10 electrons, and dxy + dx²−y² − (dxz + dyz)/2 − dz² is −0.14, with z along the axis of Vzz; Ir2's d orbitals hold 8.10 electrons, and dxy + dx²−y² − (dxz + dyz)/2 − dz² is −0.13, with z along the axis of Vzz; Ir3's d orbitals hold 8.11 electrons, and dxy + dx²−y² − (dxz + dyz)/2 − dz² is −0.05, with z along the axis of Vzz. These counts move charge from anions to cations, so they compare only between sites with like neighbours, and to about 0.03 electron. A positive imbalance makes Vzz more positive, but uneven p orbitals, which aren't counted, often outweigh it.", "The gradient at Ir1, Ir2 and Ir3 is less sure than the known error says.", "At Zr, Mn, Si1 and Si2, a coarser mesh of k-points may change the gradient by up to a quarter, or by 0.04 × 10²¹ V/m² where it is small.", "Where the asymmetry is near 1, Vzz's sign and axis say little."]}, "run_times": {"this_property": ["r²SCAN single point with electric field gradients (20 atoms, 576 k-points, spin-polarised): 67 s on 16 vCPUs (AMD EPYC).", "r²SCAN single point with electric field gradients on a coarser k-mesh as a check (20 atoms, 288 k-points, spin-polarised): 7.0 min on 4 vCPUs (Intel Xeon).", "r²SCAN single point (20 atoms, 288 k-points, spin-polarised): 95 s on 16 vCPUs (Intel Xeon).", "Together these used 71 vCPU-minutes."]}}